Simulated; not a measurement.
{"formula": "Zn3Al2Te6", "space_group": "R3", "property": "large polarons", "method": {"name": "r²SCAN+rVV10, by Fröhlich's model and Feynman's solution of it, from the band masses, the Born charges and the vibrations at Γ, with the response to a field in r²SCAN", "program": "dft", "known_error": "In our tests on six simple semiconductors and halides, the electrons' coupling lay within 20% of the value that follows from measurements in five (listed by Devreese, arXiv:cond-mat/0004497) and was half of it in CuCl (whose measured phonon we took from memory), and holes, edges of d or f bands and compounds of Pb, Bi or Po weren't tested."}, "notes": ["Spin–orbit coupling is left out. Where an edge is made of the levels of Te, other than s levels, it can change that carrier's mass severalfold, and the other values change with the mass.", "Masses are in electron masses, at the polar phonons' energy from each band edge, and α is the Fröhlich coupling. The model leaves out short-range forces, which can trap a carrier whatever its α.", "Here k is in the reciprocal vectors of the cell that is given.", "The remaining notes are on the crystal's structure and ground state.", "The gap in r²SCAN+rVV10 is typically 20 to 30% too narrow, by our tests.", "With spin–orbit coupling a gap in r²SCAN+rVV10 is usually too narrow, so it needn't be nearer the real one than the gap without."], "caution": "Some of these results are doubtful; see the notes after them.", "structure": {"cell": {"a": 7.369, "c": 20.896}, "sites": [["Zn", "9b", 0.0055, 0.3155, 0], ["Al", "3a", 0, 0, 0.1639], ["Al", "3a", 0, 0, 0.4994], ["Te", "3a", 0, 0, 0.2908], ["Te", "3a", 0, 0, 0.6264], ["Te", "3a", 0, 0, 0.9464], ["Te", "9b", 0.0126, 0.3449, 0.4595]], "relaxed_in": "r²SCAN+rVV10", "starting_structure": "a calculated one, made by putting other elements into a structure from the Materials Project or the Crystallography Open Database and relaxing it with the learned potential PET-OMat"}, "values": {"electron_frohlich_coupling": null, "electron_polaron_binding_meV": null, "electron_polaron_mass_m_e": null, "hole_frohlich_coupling": 0.83, "hole_polaron_binding_meV": 22, "hole_polaron_mass_m_e": 0.89, "mean_longitudinal_polar_phonon_meV": 26}, "ground_state": {"method": "r²SCAN+rVV10", "program": "dft", "energy_above_hull_meV_per_atom": 19, "magnetic_order": "none"}, "notes_on_the_results": {"notes": ["ε∞ is 7.38 and ε₀ is 9.88, and 1/ε∞ − 1/ε₀, as a mean over directions, is 0.0343. The longitudinal polar modes that screen most lie between 18 and 40 meV.", "Electrons, at Γ: the conductivity mass is 0.22, and α uses ⟨√m⟩² = 0.25. Summed over the polar modes, α is 0.40, and with a mean phonon of 26 meV the length √(ħ/2mω) is 24.0 Å. The polaron is bound by 10.7 meV, and its mass is 0.24. With the band's anisotropy, the coupling is taken to add to the polaron's mass as α = 0.46 would in a round band. By direction and band, the masses run from about 0.16 to 0.98 or more, so one mass stands for them only roughly. None of these numbers for the electrons counts as a value, since in r²SCAN+rVV10 another valley at a point near k = (0, 0.5, 1), or a flat stretch of the band, lies within 0.05 eV of their edge, and the model leaves that out.", "Holes, at a point near k = (0.06, 0.02, 0): the conductivity mass is 0.69, and α uses ⟨√m⟩² = 1.1. Summed over the polar modes, α is 0.83, and with a mean phonon of 26 meV the length √(ħ/2mω) is 11.6 Å. The polaron is bound by 22.0 meV, and its mass is 0.89. With the band's anisotropy, the coupling is taken to add to the polaron's mass as α = 1.34 would in a round band. By direction and band, the masses run from about 0.24 to 3.8 or more, so one mass stands for them only roughly. At Γ the valence bands are within 0.02 eV of this edge, which a parabola with that conductivity mass wouldn't be, so the holes' values are rough."]}, "run_times": {"this_property": ["r²SCAN+rVV10 finite-difference Γ-point phonons with their ground state (11 atoms, 4×4×4 k-mesh): 1.8 min on 16 vCPUs (AMD EPYC).", "r²SCAN DFPT permittivity and Born charges with their ground state (11 atoms, 4×4×4 k-mesh, further k-points of its own for the field's response): 49 s on 16 vCPUs (AMD EPYC).", "r²SCAN+rVV10 single point with band energies, 2 runs (11 atoms, 3×3×3 k-mesh): 14 s (bands at 77 k-points) and 40 s (bands at 393 k-points) on 16 vCPUs (AMD EPYC).", "r²SCAN+rVV10 single point with band energies, 3 runs (11 atoms, 3×3×3 k-mesh): from 9 s (bands at 1 k-point) to 21 s (bands at 22 k-points) on 4 vCPUs (AMD EPYC), summing to 46 s.", "Together these used 59 vCPU-minutes."]}}